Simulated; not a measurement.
{"formula": "V2O3(SeO3)2", "space_group": "P2_1/c", "property": "point defect", "of": {"defect": "interstitial O"}, "method": {"name": "HSE06 supercell at one k-point, with the atoms held where r²SCAN+rVV10 left them after a search in PBEsol, and corrected for its size", "program": "VASP 6.6.1, with our DFT code for the band gap and the permittivities, and pydefect 0.10.1 for the correction"}, "notes": ["Charges from +4 to −2 were calculated, in a supercell of 104 atoms whose images lie 9.9 Å apart. There, at one mean-value k-point, away from Γ, VASP relaxed 23 defect structures with PBEsol, and then, with r²SCAN+rVV10, the best at each charge that the defect held. A relaxation stops, often at its first step in the second functional, once it is predicted to gain under 4 meV more in the first or 8 meV in the second, and that gain is counted. One that runs out of steps may have up to 50 meV left. The size correction (after Kumagai and Oba) uses a static permittivity of 5 to 26 by axis.", "Each charge's spin was chosen at a k-point that splits degenerate levels, and in PBEsol unless another came close there, so a higher one may be the true one. Only its likeliest places were calculated, so a lower one may have been missed. Only the nearest neighbours are listed, so longer bonds may be left out.", "In such a compound of V, HSE06's gap may be too wide as well as too narrow, and the levels' depths err with it.", "The remaining notes are on the crystal's structure and ground state.", "In our tests on thirteen oxides of pentavalent V, the gap in r²SCAN was from 13% narrower than the measured one to 30% wider, and more often wider."], "caution": "Some of these results are doubtful; see the notes after them.", "values": {"host_band_gap_eV": 3.3, "stable_charges": null, "transition_levels": [{"charges": "+3/0", "above_valence_band_eV": null, "below_conduction_band_eV": null}, {"charges": "0/-2", "above_valence_band_eV": null, "below_conduction_band_eV": null}]}, "structure": {"cell": {"a": 7.046, "b": 7.008, "c": 13.91, "beta": 101.2}, "sites": [["V", "4e", 0.0385, 0.1688, 0.4253], ["V", "4e", 0.388, 0.1286, 0.6313], ["Se", "4e", 0.0435, 0.72, 0.3581], ["Se", "4e", 0.4016, 0.6787, 0.6266], ["O", "4e", 0.0643, 0.537, 0.8412], ["O", "4e", 0.0918, 0.6967, 0.4829], ["O", "4e", 0.1708, 0.1707, 0.8932], ["O", "4e", 0.1864, 0.0618, 0.5305], ["O", "4e", 0.2023, 0.7355, 0.1656], ["O", "4e", 0.2025, 0.1924, 0.1654], ["O", "4e", 0.4672, 0.0974, 0.766], ["O", "4e", 0.4717, 0.7281, 0.4073], ["O", "4e", 0.4924, 0.1029, 0.3867]], "relaxed_in": "r²SCAN+rVV10", "starting_structure": "a calculated one from the Materials Project"}, "ground_state": {"method": "r²SCAN+rVV10", "program": "our DFT code", "energy_above_hull_meV_per_atom": 0, "magnetic_order": "none"}, "notes_on_the_results": {"notes": ["VASP then ran HSE06 on seven of the defect's structures and on the perfect cell, with the atoms held. Those are the states that were stable in r²SCAN or might become so, and the hybrid hasn't tested any other charge. The valence-band top is the perfect cell's highest level, moved by r²SCAN's step from its k-point to the true top, and the gap of 3.3 eV is HSE06's by our DFT code.", "The study in r²SCAN has these doubts. At a charge of −2, but for the move of the conduction-band bottom to HSE06's, electrons are bound hardly more deeply than in the perfect crystal, if at all, and may lie on the host. So that charge isn't counted. The closed shell at a charge of +2 came out unstable beside a stable open one, from whose structure it wasn't started. So a lower form or spin of it may have been missed, and its energy and levels aren't settled. Whether a charge more negative than 0 is stable isn't known, since that turns on an energy that this method can't give. The hybrid ran only on its structures, so a level beside a charge of +2 and −2 isn't settled here either.", "As the Fermi level rises through the gap, the defect's charge seems to go from +3 to 0, then −2. (+3/0) isn't settled, and came out 0.70 eV above the valence-band top and 2.61 eV below the conduction-band bottom. It takes more than one electron at once (negative U), and there the charge +2 lies 0.32 eV higher and +1 lies 0.20 eV higher. (0/−2) isn't settled, and came out 3.01 eV above the valence-band top and 0.29 eV below the conduction-band bottom. It takes more than one electron at once (negative U), and there the charge −1 lies 0.79 eV higher.", "Counting from the valence-band top, the study from r²SCAN+rVV10's energies, in the same gap, has (+4/+3) at 0.02 eV; (+3/0) at 0.72 eV; (0/−2) at 2.76 eV. Not all of that study's levels are settled.", "At a charge of −2, it has 1 Se at 1.62 Å. At a charge of 0, it has 1 Se at 1.59 Å. At a charge of +3, with one unpaired electron and 78% of the atoms' spin on two O, it has 2 O at 1.33 to 1.39 Å, and 2 O atoms have moved 0.6 to 0.7 Å off their sites.", "At a charge of +4, HSE06 leaves a force of 2.1 eV/Å, net of any in the perfect cell, on an atom of a localised state that misses being stable by 0.20 eV, so that state might gain up to some tenths of an eV by relaxing.", "That near the conduction-band bottom, and at so high a charge, (0/−2) may not lie in the gap at all, given the error of the correction for the cell's size. Not every starting structure settled in the search for a distortion that traps a hole at a charge of −2, so a lower state at a charge of −1 may have been missed.", "The remaining notes are on the crystal's structure and ground state.", "Learned potentials relaxed some other structures of this formula and put them higher, and DFT didn't calculate them, so one may still be lower."], "on_the_method": {"known_error": "This sort of defect wasn't checked systematically, but donors' levels deeper than 0.1 eV were 0.3 eV from measured ones on average, and anion vacancies' 0.5 eV."}}, "run_times": {"this_property": ["Our DFT code, r²SCAN single point, 2 runs (52 atoms): 10 s (18 k-points) and 24 s (72 k-points) on 16 vCPUs (AMD EPYC).", "Our DFT code, r²SCAN single point with band energies, 3 runs (52 atoms): from 13 s (18 k-points, bands at 5 k-points) to 37 s (18 k-points, bands at 66 k-points) on 16 vCPUs (AMD EPYC), summing to 64 s.", "Our DFT code, HSE06 single point (52 atoms, 18 k-points): 4.8 min on 32 vCPUs (AMD EPYC).", "Our DFT code, r²SCAN DFPT Γ-point phonons, permittivity and Born charges with their ground state (52 atoms, 24 k-points, further k-points of its own for the field's response): 5.8 min on 16 vCPUs (AMD EPYC).", "pydefect, finite-size charge corrections, 35 runs: 2 to 13 s each on 4 vCPUs (AMD EPYC), summing to 2.3 min.", "Its runs, timed or not, include those on the perfect crystal, and the semilocal search for the defect's structures."]}}